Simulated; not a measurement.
{"formula": "CuAlCr4Te8", "space_group": "F-43m", "property": "magnetocrystalline anisotropy and orbital moments", "method": {"name": "r²SCAN with spin–orbit coupling, in the projected form, by second variation, without the spins' canting", "program": "dft", "known_error": "On insulators with first-row d³ or high-spin d⁵ ions in our tests, it missed the measured anisotropy by up to 0.35 meV per magnetic atom. On eight of those in the DFT code, second variation missed by up to 0.13 meV, which was half of that crystal's measured value, and gave the wrong sign for one with a tiny anisotropy. r²SCAN has no unique form for spins that can tilt. On 60 random magnets with small cells, in the DFT code but with older PAW data and coarser k-meshes, the spin–orbit part in its multicollinear form, which we trust less, differed from the projected form's by a median of 21%, and had the other sign for 6."}, "notes": ["These values belong to the calculated collinear order, which may well not be the real one, and another order would have others.", "In the calculated order, spins are parallel out to 3.89 Å, and opposed in 2/3 of the Cr–Cr pairs at 4.11 Å. The real crystal's pattern can be another.", "The anisotropy is for 0 K, and includes the dipolar energy. We haven't tested the orbital moments against measurements.", "An element's sites are numbered as they come in the structure.", "The remaining notes are on the crystal's structure and ground state.", "The ground state's band edges weren't searched for again with spin–orbit coupling, so its gap with that may be too wide. The ground state's two gaps alone don't show whether spin–orbit coupling has inverted the bands.", "Without a U, the gap in r²SCAN+rVV10 of a compound with moments on an open d shell can be several times too narrow.", "With spin–orbit coupling a gap in r²SCAN+rVV10 is usually too narrow, unless the bands are inverted, so it needn't be nearer the real one than the gap without.", "r²SCAN+rVV10 can choose the wrong magnetic order, or give one to a crystal that really has none."], "caution": "The crystal's structure or ground state is in some doubt; see the notes after the results.", "values": {"anisotropy_constant_MJ_per_m3": -0.11, "anisotropy_energy_meV_per_magnetic_atom": -0.061, "easy_plane_at_right_angles_to": "c", "direction_is_clear_of_the_known_error": false, "orbital_moments_μB": {"spins along c": {"Cr": 0.021, "Te1": 0.008, "Te2": 0.021}, "spins along a": {"Cr": 0.021, "Te1": 0.001, "Te2": 0.021}}}, "structure": {"cell": {"a": 11.305}, "sites": [["Cu", "4a", 0, 0, 0], ["Al", "4c", 0.25, 0.25, 0.25], ["Cr", "16e", 0.6285, 0.6285, 0.6285], ["Te", "16e", 0.384, 0.384, 0.384], ["Te", "16e", 0.8679, 0.8679, 0.8679]], "relaxed_in": "r²SCAN+rVV10", "starting_structure": "a calculated one, made by putting other elements into a structure from the Materials Project or the Crystallography Open Database and relaxing it with the learned potential PET-OMat"}, "ground_state": {"method": "r²SCAN+rVV10", "program": "dft", "energy_above_hull_meV_per_atom": 0, "magnetic_order": "antiferromagnetic", "kind_of_order_is_decided_in_this_method": false}, "notes_on_the_results": {"notes": ["Spin–orbit coupling is added to the collinear state by second variation. In r²SCAN the spin moments within atomic spheres are Cr ±3.13, Te2 ±0.14 μB. Without spin–orbit coupling, and on a rough k-mesh, the gap is about 0.4 eV.", "The spins come out lying in the plane at right angles to c. Along c they cost 0.061 meV per magnetic atom more, so K = −0.109 MJ/m³, to within about 0.009 from the k-points and their smearing. In our tests on insulators semilocal functionals have missed by as much as this K, so which direction is easiest is in some doubt. The order has less symmetry than the crystal, and this is for the domain whose spins are reversed by the shortest step along [011] and kept by that along [110].", "In meV per magnetic atom, the energy along a less that along c is made of −0.040 from spin–orbit coupling in second variation and −0.021 from the dipolar fields between the atoms (without a sample's shape). Half the change in each element's spin–orbit energy is Cu +0.000, Al +0.001, Cr +0.023, Te −0.056. That splits what two elements cause together equally between them, and would add up to the first part if second order were exact.", "Orbital moments are means over a site's atoms, projected on orthogonalised (Löwdin) atomic orbitals, in second variation, and positive where parallel to the atom's spin.", "The dipolar part is summed over the spin density of the run without spin–orbit coupling. It leaves out each atom's field on itself, taking an atom to be all the points that lie nearest to it.", "In its projected form, r²SCAN sees the spin density only along the direction that is being tested, so a tilt of the spins away from that direction has no exchange field. Symmetry lets the spins cant when they lie along some of these directions. The projected form leaves out the energy of that canting, which can exceed the whole anisotropy, and reverse its sign. Second variation in the multicollinear form, which includes canting but can also give an ion a false anisotropy, above all one of spin ½, would make the whole energy along a less that along c −0.026 meV per magnetic atom, in place of −0.061.", "The finest k-mesh has 256 points, with a smearing of 0.05 eV. The directions are compared by their free energies at that smearing. The PAW data and the cutoff, of 528 eV, are the defaults of the DFT code.", "The remaining notes are on the crystal's structure and ground state.", "The magnetic order is undecided, since the lowest states are too close to rank with confidence.", "The gap depends on the order: in r²SCAN+rVV10 and on the same k-points, another state, with a net moment of 12.0 μB per formula unit, has no gap."]}, "run_times": {"this_property": ["r²SCAN single point (28 atoms, 32 k-points, spin-polarised): 25 s on 16 vCPUs (Intel Xeon).", "NumPy and SciPy, dipolar sum over the spin density: 20 s on 16 vCPUs (Intel Xeon).", "r²SCAN single point with force-theorem magnetic anisotropy, continued from the converged state, 3 runs (28 atoms, 32 k-points, spin-polarised): from 79 s to 4.5 min (256-point k-mesh for the non-self-consistent bands) on 16 vCPUs (Intel Xeon), summing to 9.4 min.", "Together these used 2.7 vCPU-hours."]}}